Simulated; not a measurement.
{"formula": "Y2OS2", "space_group": "P2_1/c", "property": "point defect", "of": {"defect": "Nd on Y's site", "site": ["Y", "4e", 0.3612, 0.5541, 0.2497]}, "method": {"name": "HSE06 supercell at one k-point, with the atoms held where r²SCAN left them after a search in PBEsol, and corrected for its size, with the 4f electrons of Nd held in the core, as many as Nd³⁺ has", "program": "VASP 6.6.1, with our DFT code for the band gap and the permittivities, and pydefect 0.10.1 for the correction", "known_error": "This sort of defect wasn't checked systematically, but donors' levels deeper than 0.1 eV were 0.3 eV from measured ones on average, and anion vacancies' 0.5 eV; any level at which the 4f shell of Nd gains or loses an electron is missing, and so is any charge that needs one; it binds localised holes less deeply than our study in r²SCAN, by up to 2 eV in the widest gaps."}, "notes": ["The 4f electrons of Nd are held in the core, so any band edge, level or trapping that they would bring is left out.", "An electron that might trap itself beside it wasn't sought. Only the nearest neighbours are listed, so longer bonds may be left out.", "The remaining notes are on the crystal's structure and ground state.", "The gap in r²SCAN is typically 20 to 30% too narrow, by our tests."], "caution": "Some of these results are doubtful; see the notes after them.", "values": {"host_band_gap_eV": 3.58, "stable_charges": [0, -1], "transition_levels": [{"charges": "0/-1", "above_valence_band_eV": 3.44, "below_conduction_band_eV": 0.14}]}, "structure": {"cell": {"a": 8.282, "b": 6.89, "c": 6.866, "beta": 99.48}, "sites": [["Y", "4e", 0.0757, 0.1444, 0.3217], ["Y", "4e", 0.3612, 0.5541, 0.2497], ["O", "4e", 0.1166, 0.0872, 0.6494], ["S", "4e", 0.1801, 0.6335, 0.5758], ["S", "4e", 0.4241, 0.2234, 0.4694]], "relaxed_in": "r²SCAN", "starting_structure": "a measured one from the Crystallography Open Database"}, "ground_state": {"method": "r²SCAN", "program": "our DFT code", "energy_above_hull_meV_per_atom": 11, "magnetic_order": "none"}, "notes_on_the_results": {"notes": ["Charges from +2 to −2 were calculated, in a supercell of 60 atoms whose images lie 9.7 Å apart. There, at one mean-value k-point, away from Γ, VASP relaxed 17 defect structures with PBEsol, and then, with r²SCAN, the best at each charge that the defect held. A relaxation stops, often at its first step in the second functional, once it is predicted to gain under 4 meV more in the first or 8 meV in the second, and that gain is counted. One that runs out of steps may have up to 50 meV left. The size correction (after Kumagai and Oba) uses a static permittivity of 15.8 to 17.3 by axis. Of two sites it is on the one that is lowest at a charge of 0, by 0.10 eV in PBEsol. Its other charges were started only there, and on another site its levels may differ.", "VASP then ran HSE06 on three of the defect's structures and on the perfect cell, with the atoms held. Those are the states that were stable in r²SCAN or might become so, and the hybrid hasn't tested any other charge. The valence-band top is the perfect cell's highest level, moved by r²SCAN's step from its k-point to the true top, and the gap of 3.6 eV is HSE06's by our DFT code.", "As the Fermi level rises through the gap, the defect's charge goes from 0 to −1. (0/−1) lies 3.44 eV above the valence-band top and 0.14 eV below the conduction-band bottom. No positive state was found to be stable in the gap (though the crossing (+1/0) lies only 0.05 eV inside the valence band).", "Counting from the valence-band top, the study from r²SCAN's energies, in the same gap, has (+1/0) at 0.09 eV. That study's energy at a charge of +1 isn't plain r²SCAN's, whose self-interaction tends to spread a carrier. The trapped hole's energy is taken from its orbital, as calculated in the same structure without that carrier.", "At a charge of 0, it has 1 O at 2.36 Å and 6 S at 2.80 to 3.00 Å, where Y had 1 O at 2.25 Å and 6 S at 2.74 to 2.94 Å. At a charge of −1, with one unpaired electron and 54% of the atoms' spin on one Nd and one Y, it has 1 O at 2.41 Å and 6 S at 2.79 to 2.98 Å, where Y had 1 O at 2.25 Å and 6 S at 2.74 to 2.94 Å.", "HSE06 often makes so wide a gap too narrow, by a few tenths of an eV or, in the widest, by over 2 eV, so levels may lie further from one edge or both than is given, and one just inside the true gap may be missed."]}, "run_times": {"this_property": ["Our DFT code, r²SCAN single point (20 atoms, 24 k-points): 11 s on 4 vCPUs (AMD EPYC).", "Our DFT code, HSE06 single point with band energies (20 atoms, 24 k-points, bands at 1 k-point): 1.8 min on 16 vCPUs (AMD EPYC).", "Our DFT code, r²SCAN single point with band energies (20 atoms, 54 k-points, bands at 4 k-points): 18 s on 4 vCPUs (AMD EPYC).", "Our DFT code, r²SCAN DFPT Γ-point phonons, permittivity and Born charges with their ground state (20 atoms, 24 k-points, further k-points of its own for the field's response): 55 s on 16 vCPUs (AMD EPYC).", "pydefect, finite-size charge corrections, 23 runs: 2 to 7 s each on 4 vCPUs (AMD EPYC), summing to 74 s.", "Its runs, timed or not, include those on the perfect crystal, and the semilocal search for the defect's structures."]}}